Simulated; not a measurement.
{"formula": "K2LiCrH6", "space_group": "P-3m1", "property": "effective masses", "method": {"name": "r²SCAN without spin–orbit coupling or phonons, as the bare bands' conductivity masses, averaged over each edge's carriers at 300 K", "program": "The DFT code and BoltzTraP2 26.3.1", "known_error": "We have no test on magnets or on bands as narrow as its holes', whose masses depend strongly on the functional, and whose real carriers often hop as small polarons."}, "notes": ["A carrier's mass is the harmonic mean over directions.", "The distance to the next band is the least at one k-point, among the states within 0.1 eV of the edge.", "The masses are averaged over magnetic domains.", "The moments are held in their order, which a real crystal may have lost at 300 K. Another order, even of nearly the same energy, can halve or double a heavy mass.", "Values are capped at 50 mₑ. A heavier mass is only rough, and the interpolation's noise can make it far too light.", "The remaining notes are on the crystal's structure and ground state.", "r²SCAN can choose the wrong magnetic order, or give one to a crystal that really has none."], "caution": "Some of these results are doubtful; see the notes after them.", "structure": {"cell": {"a": 5.71, "c": 4.943}, "sites": [["K", "2d", "1/3", "2/3", 0.2673], ["Li", "1a", 0, 0, 0], ["Cr", "1b", 0, 0, 0.5], ["H", "6i", 0.1392, 0.8608, 0.7153]], "relaxed_in": "r²SCAN", "starting_structure": "a calculated one, made by putting other elements into a structure from the Materials Project or the Crystallography Open Database and relaxing it with the learned potential PET-OMat"}, "values": {"electron_mass_mₑ": 1.2, "electron_masses_by_direction_mₑ": {"in the ab plane": 1.5, "along c": 0.83}, "electron_density_of_states_mass_mₑ": 2.2, "effective_density_of_conduction_states_at_300_K_per_cm3": 8.3e+19, "distance_to_the_next_conduction_band_of_its_spin_eV": 0.18, "hole_mass_mₑ": "over 50", "hole_masses_by_direction_mₑ": {"in the ab plane": "over 50", "along c": "over 50"}, "hole_density_of_states_mass_mₑ": 43, "effective_density_of_valence_states_at_300_K_per_cm3": 7.1e+21, "distance_to_the_next_valence_band_of_its_spin_eV": 0.0}, "ground_state": {"method": "r²SCAN", "program": "dft", "energy_above_hull_meV_per_atom": 0, "magnetic_order": "antiferromagnetic"}, "notes_on_the_results": {"notes": ["Holes: 110 mₑ in the ab plane and 850 along c, with a harmonic mean of 150. Their density-of-states mass, with all bands and valleys, is 43.1 mₑ. At the edge's own wavevector, the next band of its spin lies 0.03 eV lower. Among the states within 0.1 eV of the edge, that vertical distance falls to zero.", "The magnetic cell is twice as large as the crystal's primitive cell. That folds the bands, so the next band can be the same one, brought from another wavevector.", "The interpolation failed our checks on a uniform k-mesh of 180 points, so these masses are from one of 500, with any finer points near the band edges.", "A check of the slopes at some points suggests that the interpolation makes the holes about 8% too heavy.", "The remaining notes are on the crystal's structure and ground state.", "Without a U, the gap in r²SCAN of a compound with moments on an open d shell can be several times too narrow."]}, "run_times": {"this_property": ["r²SCAN single point with band energies, 11 runs (20 atoms, 192 k-points, spin-polarised): from 16 s (bands at 55 k-points) to 61 s (bands at 774 k-points) on 16 vCPUs, summing to 5.6 min.", "BoltzTraP2, band interpolation and Boltzmann transport, 2 runs (20 atoms, 12 bands): 7 s (560 irreducible k-points) and 26 s (1,629 irreducible k-points) on 4 vCPUs (AMD EPYC).", "Together these used 92 vCPU-minutes."]}}